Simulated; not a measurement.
{"film": "amorphous In–Ga–Zn oxide (In:Ga:Zn = 2:1:3)", "defect": "an oxygen vacancy", "method": "Plane-wave PAW DFT in VASP 6.6.1, with the potentials In_d, Ga_d_GW, Zn, O and H, at 450 eV, in a periodic amorphous cell of about 72 metal atoms, made self-consistent at the one k-point (¼, ¼, ¼). Each run begins with a rough one in PBEsol, which in a charged cell gives a BRMIX warning, as it starts from neutral atoms. Every run is a single point at a structure that r²SCAN relaxed in our DFT code, in a cell that a learned potential had quenched. A defect's structure is a minimum from a search about one site. It needn't be the lowest there, nor its charge the stable one. The cell has one defect for about 100 O, and a uniform background cancels any charge. Its O are matched to the perfect film's by the least movement, which also names any vacant site, and a distance from the defect is from the nearest of that site and its H. The O K edge is the absorption of X-rays by one O's 1s electron, in the dipole approximation, as the mean of three polarisations. The cell is made self-consistent, without spin, with a whole 1s electron or half of one taken from that O and from the cell, in the meta-GGA r²SCAN or LAK. With that density held, the empty levels are found at four special k-points. A line's energy is its level, plus the cost in total energy of the whole hole in the same functional, plus one constant for each method, which puts crystalline ZnO's highest peak at 537.6 eV, the median of seven published spectra, which span 1.1 eV. Lines are Gaussians, 1 eV wide at half height, and there are no vibrations or excitations of a second electron. Everything is for 528 to 548 eV. The edge is where the cross-section first reaches 0.25 Mb, the mean energy is weighted by it, and a peak is a maximum that stands out by 3% of the highest. An initial-state shift is the depth of r²SCAN's 1s level with no hole, less the mean in the perfect cell. For that, the levels of the half of the atoms that lie furthest from the defect are aligned with the perfect cell's. The O is the hydroxyl's, or at a vacancy the one within 4 Å whose level the vacancy changes most, up or down. It's compared with the O at the same site of the perfect film. A film's spectrum would be the mean over all its O. In, Ga and Zn count as bonded to O within 2.65, 2.35 and 2.5 Å, and to H within 2.45, 2.2 and 2.25, and H to O within 1.3.", "film's_making": "The film is modelled by 7 cubic, periodic and stoichiometric cells of 162 atoms, with no surface and no hydrogen of their own. A learned potential cooled each from a melt, at 10 K/ps from 1,900 to 700 K, at no pressure. 3 more of this film's cells were dropped for beginning to crystallise. r²SCAN relaxed the cells to zero pressure, though a cube keeps a shear stress of about 1 GPa, and aged them: it put a vacancy (neutral, and +2) or a proton at each O, or a hydride beside each metal atom, relaxed, undid that and relaxed again, and kept any form that was over 0.04 eV lower with no O–O or metal–metal bond. A wider search can still find lower ones. A sputtered or ALD film isn't made so, and its structure may differ.", "known_errors": "At three sites in r²SCAN with a whole hole, a 3×3×3 mesh in place of the four k-points changed the cross-section by 1% on average, and moved the edge and peaks by at most 0.1 eV, though a faint peak can come or go. No larger cell was tried, and no second code has repeated a spectrum.", "lab_check": "Six measured peaks of crystalline β-Ga₂O₃, In₂O₃ and Mg(OH)₂ were compared with our nearest ones. On the scale that we had fixed beforehand, from the highest peaks of ZnO and MgO, r²SCAN's with a whole hole were 1.0 eV off on average, or 30% of the peaks' spacing, which misses our bar of 15%. That matched different peaks of MgO, so after seeing the spectra we set the scale here on ZnO alone. On it the miss is 0.5 eV (15%) with a whole hole in either functional, which is no fresh test. Half a hole does as well on the oxides, but gives no separate first peak in the hydroxide. The heights weren't checked, and we found no measured spectrum of a film like these or of a defect.", "series": "O K edges: oxygen vacancies in amorphous In–Ga–Zn oxide (In:Ga:Zn = 2:1:3)", "cell": {"name": "cell 1, site 152", "atoms_with_no_defect": "In24 Ga12 Zn36 O90", "side_Å": 12.56, "film's_density_g/cm³": 6.06}, "charge": "0", "metals_about_the_vacant_site_in_the_perfect_film": "In2GaZn", "atoms_within_4_Å_of_the_defect_or_described_below,_by_their_numbers_in_this_cell,_xyz_in_Å": "the vacant site: 0.00 0.00 0.00; Ga 32: 0.89 0.17 -1.41; In 5: -0.64 -2.01 -0.34; O 92: 1.36 1.79 -0.81; In 23: -2.02 1.11 0.83; O 102: -2.08 -0.99 1.01; O 140: 0.47 -1.84 1.68; Zn 61: 1.22 -0.27 2.35; Zn 52: 1.23 2.45 0.97; O 141: -2.34 1.05 -1.56; O 111: -0.77 2.84 0.81; O 127: 2.61 -0.66 -1.51; O 104: 2.62 0.76 1.61; O 152: 0.49 0.25 -3.25; O 95: 0.47 -2.64 -2.09; Zn 63: 3.38 -0.47 0.25; Zn 45: -1.48 0.06 -3.09; O 129: -1.63 1.47 2.95; In 15: -1.26 -2.41 2.86", "about_this_form": ["In r²SCAN this form's highest filled level lies over the conduction edge or within 0.3 eV of it, so in a larger cell the band may take its electrons.", "The perfect film here is a lower form of the cell, to which the search for this defect led."], "O": "atom 140", "is": "the most changed O within 4 Å", "neighbours_(and_how_many_O_each_metal_has)": "Zn at 1.86 Å (3 O), In at 2.15 Å (6 O), In at 2.17 Å (6 O), In at 2.31 Å (5 O)", "from_the_defect_Å": 2.54, "in_the_perfect_film": "Zn at 1.92 Å (4 O), In at 2.10 Å (6 O), In at 2.15 Å (6 O), In at 2.25 Å (6 O)", "moved_from_there_Å": 0.18, "initial-state_shift_in_r²SCAN_eV": 0.47, "of_which_the_change_from_the_perfect_film_eV": 0.34, "absorption_in_the_perfect_film": {"cross-section_in_Mb_at_every_0.5_eV_from_528_eV": {"r²SCAN, whole hole": "0.00 0.00 0.00 0.00 0.00 0.01 0.03 0.10 0.28 0.58 0.87 1.03 1.07 0.91 0.72 0.67 0.70 0.65 0.56 0.49 0.44 0.43 0.46 0.51 0.54 0.60 0.65 0.70 0.72 0.65 0.58 0.54 0.54 0.50 0.42 0.36 0.31 0.29 0.29 0.29 0.29", "r²SCAN, half a hole": "0.00 0.00 0.00 0.00 0.01 0.03 0.07 0.18 0.35 0.56 0.77 1.02 1.14 0.97 0.84 0.87 0.88 0.80 0.69 0.57 0.51 0.53 0.56 0.55 0.57 0.64 0.73 0.81 0.84 0.80 0.74 0.70 0.66 0.60 0.53 0.44 0.38 0.36 0.35 0.34 0.34", "LAK, whole hole": "0.00 0.00 0.00 0.00 0.00 0.01 0.03 0.10 0.30 0.61 0.88 1.02 1.05 0.90 0.70 0.65 0.67 0.61 0.53 0.46 0.42 0.41 0.43 0.47 0.51 0.56 0.62 0.68 0.70 0.64 0.58 0.54 0.53 0.49 0.41 0.35 0.31 0.29 0.29 0.29 0.29"}, "peaks_in_eV_(and_Mb)": {"r²SCAN, whole hole": "533.8 (1.07), 541.8 (0.72)", "r²SCAN, half a hole": "533.9 (1.15), 535.8 (0.89), 541.9 (0.84)", "LAK, whole hole": "533.8 (1.06), 541.8 (0.70)"}, "edge_eV": {"r²SCAN, whole hole": 531.94, "r²SCAN, half a hole": 531.72, "LAK, whole hole": 531.9}, "mean_energy_eV": {"r²SCAN, whole hole": 538.8, "r²SCAN, half a hole": 538.97, "LAK, whole hole": 538.77}}, "absorption_with_the_defect": {"cross-section_in_Mb_at_every_0.5_eV_from_528_eV": {"r²SCAN, whole hole": "0.00 0.00 0.00 0.00 0.00 0.02 0.08 0.18 0.39 0.72 0.91 1.02 1.14 1.04 0.74 0.54 0.51 0.57 0.58 0.57 0.52 0.46 0.46 0.52 0.54 0.53 0.56 0.60 0.57 0.50 0.45 0.44 0.47 0.44 0.42 0.41 0.38 0.35 0.34 0.35 0.37", "r²SCAN, half a hole": "0.00 0.00 0.00 0.00 0.02 0.07 0.14 0.25 0.47 0.68 0.85 1.11 1.33 1.14 0.81 0.68 0.70 0.73 0.74 0.67 0.57 0.55 0.61 0.61 0.58 0.61 0.70 0.72 0.66 0.58 0.54 0.56 0.53 0.51 0.51 0.48 0.42 0.39 0.40 0.41 0.41", "LAK, whole hole": "0.00 0.00 0.00 0.00 0.00 0.02 0.09 0.21 0.45 0.76 0.89 0.98 1.10 0.99 0.70 0.51 0.49 0.55 0.55 0.54 0.49 0.43 0.43 0.49 0.51 0.50 0.53 0.57 0.56 0.50 0.45 0.44 0.46 0.44 0.41 0.40 0.38 0.35 0.33 0.34 0.35"}, "peaks_in_eV_(and_Mb)": {"r²SCAN, whole hole": "534.1 (1.15), 536.9 (0.58), 541.6 (0.60)", "r²SCAN, half a hole": "534.0 (1.34), 536.8 (0.74), 541.3 (0.73)", "LAK, whole hole": "534.0 (1.10), 536.8 (0.56), 541.6 (0.58)"}, "edge_eV": {"r²SCAN, whole hole": 531.72, "r²SCAN, half a hole": 531.49, "LAK, whole hole": 531.62}, "mean_energy_eV": {"r²SCAN, whole hole": 538.6, "r²SCAN, half a hole": 538.65, "LAK, whole hole": 538.57}}, "change_from_the_perfect_film_eV": {"edge": {"r²SCAN, whole hole": -0.23, "r²SCAN, half a hole": -0.23, "LAK, whole hole": -0.27}, "mean energy": {"r²SCAN, whole hole": -0.21, "r²SCAN, half a hole": -0.32, "LAK, whole hole": -0.19}}, "run_times": ["r²SCAN ground state, with core levels and field gradients, in VASP, 2 runs (161 to 162 atoms): 577 to 644 s each on 16 vCPUs (AMD EPYC, Intel Xeon).", "r²SCAN single point with a core hole, and its absorption at that density, in VASP, 2 runs (161 to 162 atoms): 2,111 to 2,154 s each on 16 vCPUs (AMD EPYC).", "r²SCAN single point with half a core hole, and its absorption at that density, in VASP, 2 runs (161 to 162 atoms): 1,449 to 1,538 s each on 16 vCPUs (AMD EPYC, Intel Xeon).", "LAK single point with a core hole, and its absorption at that density, in VASP, 2 runs (161 to 162 atoms): 1,880 to 2,164 s each on 16 vCPUs (Intel Xeon).", "LAK ground state, with core levels and field gradients, in VASP, 2 runs (161 to 162 atoms): 543 to 688 s each on 16 vCPUs (Intel Xeon)."]}